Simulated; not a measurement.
{"series": "Ions by the loss of I from AsHₙI, in the gas", "what_changes": "the number of H ligands, n", "about": "These values are gathered from the members' own records, and the series may have further members that aren't given here. A pair of members is compared in the methods that have both. The methods disagree on it if two put it in opposite orders, each by more than any stated margin, and it's otherwise too close to tell if one is within that margin. Signs are counted likewise. A percentage is null where the mean size is within the margin. Agreement between methods doesn't show that they're right.", "quantities": [{"quantity": "the threshold at 0 K of dissociative attachment, with the electron on what is lost, in eV", "methods_and_checks": ["A threshold is the least energy that an electron has to bring for the parts at rest, with no barrier or resonance calculated, and a negative one means that the step gives out energy. Single points in PySCF, in a triple-zeta basis with diffuse functions (quadruple zeta for CCSD(T)), on ωB97X-D3(BJ) structures, with a shared spin–orbit shift and, unless the value is vertical, zero-point energy. A member may never have been made. Each ion has the lowest form that any start reached. Other isomers weren't searched for, and may lie lower. Thresholds of attachment aren't checked against measurements."], "members": [{"member": "e⁻ + AsI → As + I⁻", "ωB97M-V": -0.93, "PBE0-D3(BJ)": -0.75, "r²SCAN-D4": -0.75, "B2GP-PLYP-D3(BJ)": -0.85, "CCSD(T)": -1.03}, {"member": "e⁻ + AsHI → AsH + I⁻", "ωB97M-V": -0.95, "PBE0-D3(BJ)": -0.81, "r²SCAN-D4": -0.85, "B2GP-PLYP-D3(BJ)": -0.87, "CCSD(T)": -1.0}, {"member": "e⁻ + AsH2I → AsH2 + I⁻", "ωB97M-V": -0.97, "PBE0-D3(BJ)": -0.86, "r²SCAN-D4": -0.96, "B2GP-PLYP-D3(BJ)": -0.89, "CCSD(T)": -0.97}], "agreement": {"margin": 0.05, "all methods": {"on_each_member's_sign": {"agree": 3, "disagree": 0}, "on_each_pair's_order": {"agree": 0, "disagree": 1, "too_close_to_tell": 2}}, "PBE0-D3(BJ) against ωB97M-V": {"on_each_member's_sign": {"agree": 3, "disagree": 0}, "on_each_pair's_order": {"agree": 0, "disagree": 0, "too_close_to_tell": 3}, "mean_difference": 0.143, "mean_absolute_difference_as_percent_of_the_mean_size": 15.1, "mean_absolute_difference_in_changes_between_members_as_percent_of_their_mean_size": null}, "r²SCAN-D4 against ωB97M-V": {"on_each_member's_sign": {"agree": 3, "disagree": 0}, "on_each_pair's_order": {"agree": 0, "disagree": 0, "too_close_to_tell": 3}, "mean_difference": 0.0967, "mean_absolute_difference_as_percent_of_the_mean_size": 10.2, "mean_absolute_difference_in_changes_between_members_as_percent_of_their_mean_size": null}, "B2GP-PLYP-D3(BJ) against ωB97M-V": {"on_each_member's_sign": {"agree": 3, "disagree": 0}, "on_each_pair's_order": {"agree": 0, "disagree": 0, "too_close_to_tell": 3}, "mean_difference": 0.08, "mean_absolute_difference_as_percent_of_the_mean_size": 8.4, "mean_absolute_difference_in_changes_between_members_as_percent_of_their_mean_size": null}, "CCSD(T) against ωB97M-V": {"on_each_member's_sign": {"agree": 3, "disagree": 0}, "on_each_pair's_order": {"agree": 0, "disagree": 0, "too_close_to_tell": 3}, "mean_difference": -0.05, "mean_absolute_difference_as_percent_of_the_mean_size": 5.3, "mean_absolute_difference_in_changes_between_members_as_percent_of_their_mean_size": null}}}, {"quantity": "the threshold at 0 K of dissociative ionisation, in eV", "methods_and_checks": ["A threshold is the least energy that an electron has to bring for the parts at rest, with no barrier or resonance calculated, and a negative one means that the step gives out energy. Single points in PySCF, in a triple-zeta basis with diffuse functions (quadruple zeta for CCSD(T)), on ωB97X-D3(BJ) structures, with a shared spin–orbit shift and, unless the value is vertical, zero-point energy. A member may never have been made. Each ion has the lowest form that any start reached. Other isomers weren't searched for, and may lie lower. The check that follows covers only the members that are marked as within it. On 16 measured thresholds of dissociative ionisation (of halomethanes, three hydrides and three carbonyls), ωB97M-V is off by a mean of 0.25 eV (2.1%), which passes the limit of 3% that was set beforehand, as do its trends."], "members": [{"member": "e⁻ + AsI → As⁺ + I + 2 e⁻", "note": "One determinant may give only part of the spin–orbit lowering of the free As⁺, so thresholds that produce it may be too high.", "ωB97M-V": 11.61, "PBE0-D3(BJ)": 12.04, "r²SCAN-D4": 12.23, "B2GP-PLYP-D3(BJ)": 11.75, "CCSD(T)": 11.71}, {"member": "e⁻ + AsHI → AsH⁺ + I + 2 e⁻", "ωB97M-V": 11.41, "PBE0-D3(BJ)": 11.79, "r²SCAN-D4": 11.94, "B2GP-PLYP-D3(BJ)": 11.53, "CCSD(T)": 11.49}, {"member": "e⁻ + AsH2I → AsH2⁺ + I + 2 e⁻", "ωB97M-V": 11.26, "PBE0-D3(BJ)": 11.6, "r²SCAN-D4": 11.71, "B2GP-PLYP-D3(BJ)": 11.37, "CCSD(T)": 11.32}], "agreement": {"margin": 0.05, "all methods": {"on_each_member's_sign": {"agree": 3, "disagree": 0}, "on_each_pair's_order": {"agree": 3, "disagree": 0}}, "PBE0-D3(BJ) against ωB97M-V": {"on_each_member's_sign": {"agree": 3, "disagree": 0}, "on_each_pair's_order": {"agree": 3, "disagree": 0}, "mean_difference": 0.383, "mean_absolute_difference_as_percent_of_the_mean_size": 3.4, "mean_absolute_difference_in_changes_between_members_as_percent_of_their_mean_size": 25.7}, "r²SCAN-D4 against ωB97M-V": {"on_each_member's_sign": {"agree": 3, "disagree": 0}, "on_each_pair's_order": {"agree": 3, "disagree": 0}, "mean_difference": 0.533, "mean_absolute_difference_as_percent_of_the_mean_size": 4.7, "mean_absolute_difference_in_changes_between_members_as_percent_of_their_mean_size": 48.6}, "B2GP-PLYP-D3(BJ) against ωB97M-V": {"on_each_member's_sign": {"agree": 3, "disagree": 0}, "on_each_pair's_order": {"agree": 3, "disagree": 0}, "mean_difference": 0.123, "mean_absolute_difference_as_percent_of_the_mean_size": 1.1, "mean_absolute_difference_in_changes_between_members_as_percent_of_their_mean_size": 8.6}, "CCSD(T) against ωB97M-V": {"on_each_member's_sign": {"agree": 3, "disagree": 0}, "on_each_pair's_order": {"agree": 3, "disagree": 0}, "mean_difference": 0.08, "mean_absolute_difference_as_percent_of_the_mean_size": 0.7, "mean_absolute_difference_in_changes_between_members_as_percent_of_their_mean_size": 11.4}}}, {"quantity": "the threshold at 0 K of dissociative attachment, with the electron on what remains, in eV", "methods_and_checks": ["A threshold is the least energy that an electron has to bring for the parts at rest, with no barrier or resonance calculated, and a negative one means that the step gives out energy. Single points in PySCF, in a triple-zeta basis with diffuse functions (quadruple zeta for CCSD(T)), on ωB97X-D3(BJ) structures, with a shared spin–orbit shift and, unless the value is vertical, zero-point energy. A member may never have been made. Each ion has the lowest form that any start reached. Other isomers weren't searched for, and may lie lower. Thresholds of attachment aren't checked against measurements."], "members": [{"member": "e⁻ + AsI → As⁻ + I", "ωB97M-V": 1.2, "PBE0-D3(BJ)": 1.43, "r²SCAN-D4": 1.4, "B2GP-PLYP-D3(BJ)": 1.36, "CCSD(T)": 1.2}, {"member": "e⁻ + AsHI → AsH⁻ + I", "ωB97M-V": 0.93, "PBE0-D3(BJ)": 1.14, "r²SCAN-D4": 1.1, "B2GP-PLYP-D3(BJ)": 1.07, "CCSD(T)": 0.92}, {"member": "e⁻ + AsH2I → AsH2⁻ + I", "ωB97M-V": 0.76, "PBE0-D3(BJ)": 0.94, "r²SCAN-D4": 0.88, "B2GP-PLYP-D3(BJ)": 0.9, "CCSD(T)": 0.75}], "agreement": {"margin": 0.05, "all methods": {"on_each_member's_sign": {"agree": 3, "disagree": 0}, "on_each_pair's_order": {"agree": 3, "disagree": 0}}, "PBE0-D3(BJ) against ωB97M-V": {"on_each_member's_sign": {"agree": 3, "disagree": 0}, "on_each_pair's_order": {"agree": 3, "disagree": 0}, "mean_difference": 0.207, "mean_absolute_difference_as_percent_of_the_mean_size": 21.5, "mean_absolute_difference_in_changes_between_members_as_percent_of_their_mean_size": 11.4}, "r²SCAN-D4 against ωB97M-V": {"on_each_member's_sign": {"agree": 3, "disagree": 0}, "on_each_pair's_order": {"agree": 3, "disagree": 0}, "mean_difference": 0.163, "mean_absolute_difference_as_percent_of_the_mean_size": 17.0, "mean_absolute_difference_in_changes_between_members_as_percent_of_their_mean_size": 18.2}, "B2GP-PLYP-D3(BJ) against ωB97M-V": {"on_each_member's_sign": {"agree": 3, "disagree": 0}, "on_each_pair's_order": {"agree": 3, "disagree": 0}, "mean_difference": 0.147, "mean_absolute_difference_as_percent_of_the_mean_size": 15.2, "mean_absolute_difference_in_changes_between_members_as_percent_of_their_mean_size": 4.5}, "CCSD(T) against ωB97M-V": {"on_each_member's_sign": {"agree": 3, "disagree": 0}, "on_each_pair's_order": {"agree": 3, "disagree": 0}, "mean_difference": -0.00667, "mean_absolute_difference_as_percent_of_the_mean_size": 0.7, "mean_absolute_difference_in_changes_between_members_as_percent_of_their_mean_size": 2.3}}}]}